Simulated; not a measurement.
{"material": "Au₃Cu on Si(001)", "family": "metallic compounds on silicon and germanium", "design": {"semiconductor": "Si", "face": "(001)", "contact": "Au3Cu"}, "name": "Au₃Cu on Si(001)", "semiconductor": "Si", "semiconductor_face": "(001)", "contact": "Au3Cu", "contact_structure": "relaxed from COD 1510492", "contact_space_group": "Pm-3m", "spin": "none, so any magnetic order is left out", "terminating_element": null, "segregated_element": null, "method": "Periodic cells of alternating semiconductor and contact, each with two interfaces and its own orientation of the contact, which takes the strain. The learned potential PET-MAD chose each cell's endings and arrangement. Our DFT code then relaxed all but the semiconductor's middle in r²SCAN (PAW, 480 eV). A barrier joins r²SCAN's Fermi level to the bulk's HSE06 band edges through the electrostatic potential in that middle, with spin–orbit coupling in the valence edge. It and the interface energy are means of the cell's two interfaces. The interface energy is against the bulk semiconductor and the strained contact, whose strain energy is the learned potential's, at the chemical potentials given, which are in the middle of any range that is left free, and against the pure element for any added atoms. That with no reservoir has each cell at the potentials that favour it least, of those that the two crystals allow. A relaxation has settled once its forces are under 0.12 eV/Å and the next step promises under 0.03 eV, or once they are under 0.35 eV/Å and two steps have gained under 0.03 eV.", "check_against_measurements": {"summary": "This method failed its comparison with measurements on such contacts. Against published barriers of 12 compound contacts on Si and Ge, half of them sputtered nitrides and most with one reading, it was 0.30 eV off (root mean square). The difference between two contacts was 0.36 eV off, which is worse than the 0.26 eV of predicting none, and had the right sign in only 7 of 18 pairs that differ by 0.2 eV or more. Three of the nitrides, including the worst miss, had an amorphous layer at the interface, which the calculation lacks, but it fails without them too. SiGe and interface energies are unchecked. So these values are this method's, and aren't known to be a real contact's.", "properties": {}}, "notes": ["every interface is clean and at 0 K; the search lets the outer 3 to 4 Å of each crystal mix, which for a reactive metal can take up most or all of the contact, as that may be only 11 Å thick", "the search is short and can miss the lowest arrangement, and the barriers have no image lowering or band bending", "the k-mesh is shifted to leave out the zone's centre, so states at a band's very edge aren't sampled; a negative barrier means that the Fermi level lies in the band, and its size is rough", "VASP supplied the band edges' small steps from the k-mesh to the true extrema, and the spin–orbit shift"], "caution": "Some of these results are doubtful; see the notes after them.", "electron_barrier_eV": 0.65, "hole_barrier_eV": 0.46, "hse06_band_gap_eV": 1.12, "interface_energy_J_per_m2": 0.38, "interface_energy_with_no_reservoir_J_per_m2": 0.39, "values_are": "means over the cells", "cells_without_a_result": 0, "barrier_standard_error_eV": 0.07, "barrier_standard_error_is": "from the 0.14 eV by which such a contact's cells usually scatter", "chemical_potentials_against_the_elements_eV": {"Si": 0.0, "Au": -0.01, "Cu": -0.05}, "cells": [{"contact_face": "(110)", "contact_strains_percent": [1.7, -4.1], "area_angstrom2": 88.8, "formula": "Au52Cu16Si108", "electron_barrier_eV": 0.82, "hole_barrier_eV": 0.3, "interface_energy_J_per_m2": 0.33, "k_mesh": [4, 2, 1], "largest_force_eV_per_angstrom": 0.062, "relaxation_settled": true, "thickest_mixed_layer_angstrom": 0.0, "contact_atoms": 68, "contact_atoms_over_3.6_angstrom_from_the_semiconductors": 40, "structure_from_the_learned_potential": {"lattice_angstrom": [[7.693, 0.0, 0.0], [0.0, 11.539, 0.0], [-3.855, -3.722, 37.554]], "species": ["Au", "Au", "Au", "Au", "Au", "Au", "Au", "Au", "Cu", "Cu", "Cu", "Cu", "Au", "Au", "Au", "Au", "Au", "Au", "Au", "Au", "Au", "Au", "Si", "Si", "Si", "Si", "Si", "Si", "Si", "Si", "Si", "Si", "Si", "Si", "Si", "Si", "Si", "Si", "Si", "Si", "Si", "Si", "Si", "Si", "Si", "Si", "Si", "Si", "Si", "Si", "Si", "Si", "Si", "Si", "Si", "Si", "Si", "Si", "Si", "Si", "Si", "Si", "Si", "Si", "Si", "Si", "Si", "Si", "Si", "Si", "Si", "Si", "Si", "Si", "Si", "Si", "Si", "Si", "Si", "Si", "Si", "Si", "Si", "Si", "Si", "Si", "Si", "Si", "Si", "Si", "Si", "Si", "Si", "Si", "Si", "Si", "Si", "Si", "Si", "Si", "Si", "Si", "Si", "Si", "Si", "Si", "Si", "Si", "Si", "Si", "Si", "Si", "Si", "Si", "Si", "Si", "Si", "Si", "Si", "Si", "Si", "Si", "Si", "Si", "Si", "Si", "Si", "Si", "Si", "Si", "Au", "Au", "Au", "Au", "Au", "Au", "Au", "Au", "Au", "Au", "Cu", "Cu", "Cu", "Cu", "Au", "Au", "Au", "Au", "Au", "Au", "Au", "Au", "Cu", "Cu", "Cu", "Cu", "Au", "Au", "Au", "Au", "Au", "Au", "Au", "Au", "Au", "Au", "Au", "Au", "Cu", "Cu", "Cu", "Cu", "Au", "Au", "Au", "Au"], "cartesian_positions_angstrom": [[5.774, 6.623, -15.905], [1.926, 6.623, -15.904], [1.922, 0.888, -15.826], [5.777, 0.888, -15.826], [1.927, 3.771, -15.825], [5.773, 3.771, -15.825], [5.777, 9.546, -15.823], [1.923, 9.545, -15.822], [3.849, 8.148, -14.548], [7.695, 8.145, -14.544], [3.848, 2.314, -14.402], [7.694, 2.318, -14.401], [3.85, 10.842, -14.339], [7.697, 5.319, -14.336], [3.85, 5.32, -14.336], [7.696, 10.838, -14.324], [5.772, 7.237, -13.037], [1.928, 7.24, -13.037], [5.772, 3.731, -12.973], [1.926, 3.731, -12.973], [1.93, 0.692, -12.94], [5.77, 0.693, -12.94], [7.696, 7.663, -11.652], [3.85, 7.664, -11.65], [7.697, 0.072, -11.619], [3.851, 0.076, -11.612], [7.695, 3.823, -11.518], [3.849, 3.824, -11.516], [7.697, 9.624, -10.321], [3.851, 9.625, -10.32], [7.697, 5.784, -10.212], [3.85, 5.784, -10.211], [7.697, 1.919, -10.151], [3.851, 1.921, -10.147], [1.927, 9.623, -8.923], [5.774, 9.623, -8.922], [5.773, 5.774, -8.845], [1.927, 5.774, -8.845], [1.926, 1.928, -8.799], [5.774, 1.928, -8.799], [5.772, 7.713, -7.511], [1.925, 7.713, -7.511], [1.925, 11.519, -7.493], [5.772, 11.519, -7.492], [5.772, 3.861, -7.465], [1.925, 3.861, -7.465], [3.848, -0.01, -6.127], [3.848, 3.85, -6.111], [3.848, 7.701, -6.137], [0.002, -0.01, -6.126], [0.002, 3.85, -6.11], [0.002, 7.701, -6.137], [3.846, 1.923, -4.76], [3.846, 5.77, -4.76], [3.846, 9.616, -4.76], [0.0, 1.923, -4.76], [0.0, 5.77, -4.76], [0.0, 9.616, -4.76], [5.77, 9.616, -3.4], [5.77, 1.923, -3.4], [5.77, 5.77, -3.4], [1.923, 9.616, -3.4], [1.923, 1.923, -3.4], [1.923, 5.77, -3.4], [5.77, 11.539, -2.04], [5.77, 3.846, -2.04], [5.77, 7.693, -2.04], [1.923, 11.539, -2.04], [1.923, 3.846, -2.04], [1.923, 7.693, -2.04], [0.0, 7.693, -0.68], [0.0, 0.0, -0.68], [0.0, 3.846, -0.68], [3.846, 7.693, -0.68], [3.846, 0.0, -0.68], [3.846, 3.846, -0.68], [0.0, 9.616, 0.68], [0.0, 1.923, 0.68], [0.0, 5.77, 0.68], [3.846, 9.616, 0.68], [3.846, 1.923, 0.68], [3.846, 5.77, 0.68], [1.923, 5.77, 2.04], [1.923, 9.616, 2.04], [1.923, 1.923, 2.04], [5.77, 5.77, 2.04], [5.77, 9.616, 2.04], [5.77, 1.923, 2.04], [1.923, 7.693, 3.4], [1.923, 11.539, 3.4], [1.923, 3.846, 3.4], [5.77, 7.693, 3.4], [5.77, 11.539, 3.4], [5.77, 3.846, 3.4], [3.846, 3.846, 4.76], [3.846, 7.693, 4.76], [3.846, 0.0, 4.76], [0.0, 3.846, 4.76], [0.0, 7.693, 4.76], [0.0, 0.0, 4.76], [3.845, 5.765, 6.11], [3.845, 9.626, 6.126], [3.845, 1.916, 6.137], [7.691, 5.765, 6.11], [7.691, 9.626, 6.126], [7.691, 1.916, 6.137], [5.767, 5.754, 7.463], [1.922, 5.754, 7.463], [1.921, 9.638, 7.491], [5.767, 9.638, 7.491], [5.768, 1.904, 7.512], [1.921, 1.904, 7.512], [5.765, 7.686, 8.793], [1.92, 7.686, 8.793], [1.92, 3.844, 8.846], [5.766, 3.844, 8.846], [1.921, 11.533, 8.92], [5.766, 11.533, 8.921], [7.689, 7.686, 10.139], [3.842, 7.689, 10.143], [7.689, 3.831, 10.213], [3.843, 3.832, 10.214], [-0.003, 11.528, 10.314], [3.843, 11.529, 10.316], [7.69, 5.793, 11.518], [3.843, 5.795, 11.519], [7.687, 9.534, 11.592], [3.84, 9.537, 11.6], [7.688, 1.948, 11.644], [3.842, 1.949, 11.645], [5.768, 8.963, 12.935], [1.914, 8.962, 12.935], [1.919, 5.893, 12.975], [5.767, 5.893, 12.975], [1.919, 2.351, 13.037], [5.767, 2.349, 13.038], [7.688, 4.288, 14.325], [3.842, 4.289, 14.326], [3.842, 10.296, 14.363], [7.689, 10.292, 14.379], [3.841, 7.303, 14.397], [7.687, 7.308, 14.398], [3.843, 1.464, 14.556], [-0.003, 1.461, 14.558], [5.762, 0.07, 15.836], [1.923, 0.07, 15.837], [5.765, 5.836, 15.823], [1.917, 5.836, 15.823], [5.76, 8.713, 15.832], [1.923, 8.713, 15.832], [5.766, 2.99, 15.902], [1.919, 2.991, 15.902], [7.687, 10.159, 17.293], [7.688, 4.409, 17.319], [3.841, 10.159, 17.296], [3.842, 4.409, 17.32], [7.689, 1.485, 17.336], [7.688, 7.282, 17.311], [3.842, 1.488, 17.338], [3.841, 7.278, 17.314], [1.917, 8.712, 18.78], [1.917, 0.055, 18.806], [1.917, 2.947, 18.779], [1.917, 5.834, 18.753], [5.765, 8.712, 18.78], [5.765, 0.055, 18.806], [5.767, 2.947, 18.779], [5.766, 5.834, 18.753], [7.687, 7.27, 20.274], [7.688, 1.483, 20.238], [3.841, 7.27, 20.271], [3.841, 1.484, 20.238], [7.688, 10.143, 20.246], [7.689, 4.411, 20.226], [3.842, 10.145, 20.244], [3.842, 4.408, 20.224]]}, "structure_relaxed_in_r2scan": {"lattice_angstrom": [[7.693, 0.0, 0.0], [0.0, 11.539, 0.0], [-3.853, -3.749, 37.603]], "species": ["Au", "Au", "Au", "Au", "Au", "Au", "Au", "Au", "Cu", "Cu", "Cu", "Cu", "Au", "Au", "Au", "Au", "Au", "Au", "Au", "Au", "Au", "Au", "Si", "Si", "Si", "Si", "Si", "Si", "Si", "Si", "Si", "Si", "Si", "Si", "Si", "Si", "Si", "Si", "Si", "Si", "Si", "Si", "Si", "Si", "Si", "Si", "Si", "Si", "Si", "Si", "Si", "Si", "Si", "Si", "Si", "Si", "Si", "Si", "Si", "Si", "Si", "Si", "Si", "Si", "Si", "Si", "Si", "Si", "Si", "Si", "Si", "Si", "Si", "Si", "Si", "Si", "Si", "Si", "Si", "Si", "Si", "Si", "Si", "Si", "Si", "Si", "Si", "Si", "Si", "Si", "Si", "Si", "Si", "Si", "Si", "Si", "Si", "Si", "Si", "Si", "Si", "Si", "Si", "Si", "Si", "Si", "Si", "Si", "Si", "Si", "Si", "Si", "Si", "Si", "Si", "Si", "Si", "Si", "Si", "Si", "Si", "Si", "Si", "Si", "Si", "Si", "Si", "Si", "Si", "Si", "Au", "Au", "Au", "Au", "Au", "Au", "Au", "Au", "Au", "Au", "Cu", "Cu", "Cu", "Cu", "Au", "Au", "Au", "Au", "Au", "Au", "Au", "Au", "Cu", "Cu", "Cu", "Cu", "Au", "Au", "Au", "Au", "Au", "Au", "Au", "Au", "Au", "Au", "Au", "Au", "Cu", "Cu", "Cu", "Cu", "Au", "Au", "Au", "Au"], "cartesian_positions_angstrom": [[5.773, 6.623, -15.937], [1.926, 6.623, -15.937], [1.923, 0.924, -15.849], [5.776, 0.924, -15.849], [1.927, 3.79, -15.827], [5.772, 3.79, -15.827], [5.775, 9.536, -15.874], [1.924, 9.536, -15.874], [3.85, 8.158, -14.573], [7.696, 8.156, -14.572], [3.85, 2.287, -14.419], [7.696, 2.291, -14.418], [3.849, 10.859, -14.446], [7.696, 5.342, -14.335], [3.849, 5.343, -14.335], [7.696, 10.856, -14.436], [5.772, 7.231, -13.036], [1.927, 7.231, -13.036], [5.772, 3.719, -12.968], [1.927, 3.719, -12.968], [1.929, 0.572, -12.923], [5.77, 0.572, -12.923], [7.696, 7.656, -11.638], [3.849, 7.657, -11.637], [7.696, 0.089, -11.557], [3.849, 0.091, -11.552], [7.696, 3.814, -11.513], [3.849, 3.815, -11.512], [7.695, 9.622, -10.316], [3.848, 9.622, -10.315], [7.696, 5.779, -10.208], [3.849, 5.779, -10.207], [7.696, 1.93, -10.12], [3.849, 1.932, -10.117], [1.924, 9.618, -8.919], [5.772, 9.618, -8.92], [5.772, 5.769, -8.842], [1.925, 5.769, -8.841], [1.925, 1.935, -8.779], [5.773, 1.935, -8.779], [5.772, 7.711, -7.511], [1.925, 7.711, -7.512], [1.925, 11.514, -7.492], [5.772, 11.513, -7.492], [5.771, 3.866, -7.455], [1.924, 3.865, -7.455], [3.848, -0.012, -6.126], [3.848, 3.853, -6.106], [3.848, 7.701, -6.137], [0.001, -0.012, -6.126], [0.001, 3.853, -6.106], [0.002, 7.701, -6.137], [3.846, 1.923, -4.76], [3.846, 5.77, -4.76], [3.846, 9.616, -4.76], [0.0, 1.923, -4.76], [0.0, 5.77, -4.76], [0.0, 9.616, -4.76], [5.77, 9.616, -3.4], [5.77, 1.923, -3.4], [5.77, 5.77, -3.4], [1.923, 9.616, -3.4], [1.923, 1.923, -3.4], [1.923, 5.77, -3.4], [5.77, 11.539, -2.04], [5.77, 3.846, -2.04], [5.77, 7.693, -2.04], [1.923, 11.539, -2.04], [1.923, 3.846, -2.04], [1.923, 7.693, -2.04], [0.0, 7.693, -0.68], [0.0, 0.0, -0.68], [0.0, 3.846, -0.68], [3.846, 7.693, -0.68], [3.846, 0.0, -0.68], [3.846, 3.846, -0.68], [0.0, 9.616, 0.68], [0.0, 1.923, 0.68], [0.0, 5.77, 0.68], [3.846, 9.616, 0.68], [3.846, 1.923, 0.68], [3.846, 5.77, 0.68], [1.923, 5.77, 2.04], [1.923, 9.616, 2.04], [1.923, 1.923, 2.04], [5.77, 5.77, 2.04], [5.77, 9.616, 2.04], [5.77, 1.923, 2.04], [1.923, 7.693, 3.4], [1.923, 11.539, 3.4], [1.923, 3.846, 3.4], [5.77, 7.693, 3.4], [5.77, 11.539, 3.4], [5.77, 3.846, 3.4], [3.846, 3.846, 4.76], [3.846, 7.693, 4.76], [3.846, 0.0, 4.76], [0.0, 3.846, 4.76], [0.0, 7.693, 4.76], [0.0, 0.0, 4.76], [3.845, 5.763, 6.105], [3.846, 9.628, 6.125], [3.846, 1.916, 6.136], [7.692, 5.763, 6.106], [7.692, 9.628, 6.125], [7.692, 1.916, 6.136], [5.768, 5.751, 7.454], [1.922, 5.751, 7.454], [1.922, 9.642, 7.489], [5.768, 9.642, 7.489], [5.768, 1.907, 7.51], [1.922, 1.907, 7.51], [5.767, 7.682, 8.775], [1.922, 7.682, 8.775], [1.922, 3.848, 8.841], [5.768, 3.848, 8.84], [1.921, 11.539, 8.914], [5.767, 11.538, 8.914], [7.691, 7.686, 10.112], [3.844, 7.688, 10.115], [7.691, 3.839, 10.206], [3.844, 3.839, 10.206], [-0.003, 11.536, 10.308], [3.844, 11.536, 10.31], [7.69, 5.805, 11.508], [3.844, 5.805, 11.509], [7.69, 9.528, 11.545], [3.844, 9.529, 11.55], [7.69, 1.959, 11.634], [3.844, 1.96, 11.634], [5.769, 9.058, 12.916], [1.918, 9.057, 12.916], [1.92, 5.902, 12.963], [5.768, 5.902, 12.963], [1.92, 2.382, 13.032], [5.767, 2.381, 13.032], [7.69, 4.276, 14.326], [3.843, 4.277, 14.326], [3.843, 10.298, 14.439], [7.69, 10.295, 14.448], [3.843, 7.326, 14.411], [7.69, 7.331, 14.412], [3.843, 1.462, 14.569], [-0.003, 1.459, 14.57], [5.764, 0.084, 15.87], [1.922, 0.084, 15.871], [5.767, 5.827, 15.82], [1.919, 5.827, 15.82], [5.763, 8.694, 15.839], [1.923, 8.694, 15.839], [5.766, 2.997, 15.926], [1.92, 2.997, 15.926], [7.689, 10.146, 17.306], [7.689, 4.426, 17.332], [3.843, 10.146, 17.306], [3.843, 4.425, 17.333], [7.689, 1.485, 17.363], [7.689, 7.263, 17.326], [3.843, 1.488, 17.366], [3.843, 7.26, 17.328], [1.919, 8.708, 18.795], [1.918, 0.041, 18.818], [1.918, 2.94, 18.796], [1.918, 5.837, 18.776], [5.766, 8.708, 18.795], [5.767, 0.041, 18.818], [5.768, 2.94, 18.796], [5.767, 5.837, 18.776], [7.689, 7.268, 20.289], [7.689, 1.451, 20.259], [3.842, 7.268, 20.288], [3.842, 1.452, 20.258], [7.689, 10.15, 20.266], [7.689, 4.393, 20.232], [3.843, 10.152, 20.264], [3.842, 4.39, 20.228]]}}, {"contact_face": "(100)", "contact_strains_percent": [-4.1, -4.1], "area_angstrom2": 59.2, "formula": "Au40Cu14Si72", "electron_barrier_eV": 0.5, "hole_barrier_eV": 0.62, "interface_energy_J_per_m2": 0.2, "k_mesh": [4, 4, 1], "largest_force_eV_per_angstrom": 0.046, "relaxation_settled": true, "thickest_mixed_layer_angstrom": 0.0, "contact_atoms": 54, "contact_atoms_over_3.6_angstrom_from_the_semiconductors": 40, "structure_from_the_learned_potential": {"lattice_angstrom": [[7.693, 0.0, 0.0], [0.0, 7.693, 0.0], [1.926, -0.015, 39.177]], "species": ["Au", "Au", "Au", "Au", "Au", "Au", "Au", "Au", "Cu", "Cu", "Au", "Au", "Au", "Au", "Si", "Si", "Si", "Si", "Si", "Si", "Si", "Si", "Si", "Si", "Si", "Si", "Si", "Si", "Si", "Si", "Si", "Si", "Si", "Si", "Si", "Si", "Si", "Si", "Si", "Si", "Si", "Si", "Si", "Si", "Si", "Si", "Si", "Si", "Si", "Si", "Si", "Si", "Si", "Si", "Si", "Si", "Si", "Si", "Si", "Si", "Si", "Si", "Si", "Si", "Si", "Si", "Si", "Si", "Si", "Si", "Si", "Si", "Si", "Si", "Si", "Si", "Si", "Si", "Si", "Si", "Si", "Si", "Si", "Si", "Si", "Si", "Au", "Au", "Au", "Au", "Cu", "Cu", "Cu", "Cu", "Au", "Au", "Au", "Au", "Au", "Au", "Au", "Au", "Cu", "Au", "Cu", "Au", "Cu", "Au", "Cu", "Au", "Au", "Au", "Au", "Au", "Au", "Au", "Au", "Au", "Cu", "Au", "Cu", "Au", "Cu", "Au", "Cu", "Au"], "cartesian_positions_angstrom": [[0.007, 1.882, -16.694], [3.854, 5.728, -16.694], [0.007, 5.837, -16.697], [3.854, 1.99, -16.697], [5.706, 7.706, -16.56], [2.0, 7.705, -16.56], [1.86, 3.859, -16.559], [5.846, 3.858, -16.56], [7.698, 7.706, -14.624], [3.852, 3.859, -14.624], [5.778, 1.936, -14.417], [1.932, 5.782, -14.417], [5.778, 5.78, -14.417], [1.932, 1.934, -14.417], [5.743, 3.858, -12.94], [1.897, 7.705, -12.94], [1.964, 3.858, -12.941], [5.81, 7.704, -12.941], [3.853, 7.701, -11.617], [0.007, 3.855, -11.617], [3.853, 3.854, -11.543], [0.007, 7.701, -11.543], [3.85, 1.914, -10.214], [3.85, 5.794, -10.215], [7.697, 1.948, -10.214], [7.697, 5.76, -10.213], [1.927, 1.928, -8.851], [5.773, 1.928, -8.851], [5.773, 5.775, -8.852], [1.927, 5.775, -8.851], [1.92, 7.697, -7.486], [5.767, 3.851, -7.487], [1.93, 3.851, -7.487], [5.777, 7.697, -7.487], [3.848, 3.847, -6.121], [3.849, 0.001, -6.126], [0.002, 3.847, -6.126], [0.002, 0.001, -6.12], [3.846, 5.77, -4.76], [3.846, 1.923, -4.76], [0.0, 5.77, -4.76], [0.0, 1.923, -4.76], [5.77, 1.923, -3.4], [5.77, 5.77, -3.4], [1.923, 1.923, -3.4], [1.923, 5.77, -3.4], [5.77, 3.846, -2.04], [5.77, 7.693, -2.04], [1.923, 3.846, -2.04], [1.923, 7.693, -2.04], [0.0, 0.0, -0.68], [0.0, 3.846, -0.68], [3.846, 0.0, -0.68], [3.846, 3.846, -0.68], [0.0, 1.923, 0.68], [0.0, 5.77, 0.68], [3.846, 1.923, 0.68], [3.846, 5.77, 0.68], [1.923, 5.77, 2.04], [1.923, 1.923, 2.04], [5.77, 5.77, 2.04], [5.77, 1.923, 2.04], [1.923, 7.693, 3.4], [1.923, 3.846, 3.4], [5.77, 7.693, 3.4], [5.77, 3.846, 3.4], [3.846, 3.846, 4.76], [3.846, 0.0, 4.76], [0.0, 3.846, 4.76], [0.0, 0.0, 4.76], [3.845, 5.769, 6.123], [3.844, 1.923, 6.123], [7.691, 5.769, 6.124], [7.691, 1.923, 6.124], [1.921, 1.919, 7.485], [5.768, 5.765, 7.485], [5.768, 1.919, 7.486], [1.921, 5.766, 7.485], [5.769, -0.004, 8.844], [5.769, 3.842, 8.845], [1.923, 3.841, 8.845], [1.923, 7.688, 8.845], [3.845, 3.842, 10.215], [-0.001, 3.842, 10.215], [3.845, 7.688, 10.215], [-0.002, 7.688, 10.215], [3.846, 1.919, 11.708], [7.692, 1.919, 11.708], [3.846, 5.765, 11.708], [-0.0, 5.765, 11.708], [5.769, 3.843, 11.931], [1.922, 7.689, 11.931], [1.922, 3.842, 11.932], [5.769, 7.689, 11.933], [3.849, 3.842, 13.942], [7.695, 3.842, 13.942], [0.003, 7.688, 13.942], [3.848, 7.688, 13.942], [1.926, 5.764, 14.01], [1.926, 1.919, 14.01], [5.772, 1.918, 14.01], [5.772, 5.766, 14.01], [1.928, 3.844, 16.111], [3.85, 5.766, 16.125], [1.928, -0.002, 16.109], [3.851, 1.92, 16.125], [5.774, 3.844, 16.109], [0.005, 5.766, 16.125], [5.774, -0.002, 16.111], [0.004, 1.92, 16.125], [1.93, 5.766, 18.262], [3.848, 3.842, 18.257], [1.93, 1.918, 18.261], [3.857, -0.004, 18.257], [5.776, 5.765, 18.261], [0.011, 3.842, 18.257], [5.776, 1.92, 18.262], [0.002, -0.004, 18.257], [1.931, 3.847, 20.431], [3.856, 5.768, 20.398], [1.931, -0.0, 20.35], [3.854, 1.922, 20.399], [5.778, 3.846, 20.35], [0.008, 5.768, 20.399], [5.778, 0.0, 20.431], [0.009, 1.922, 20.398]]}, "structure_relaxed_in_r2scan": {"lattice_angstrom": [[7.693, 0.0, 0.0], [0.0, 7.693, 0.0], [1.925, -0.013, 39.264]], "species": ["Au", "Au", "Au", "Au", "Au", "Au", "Au", "Au", "Cu", "Cu", "Au", "Au", "Au", "Au", "Si", "Si", "Si", "Si", "Si", "Si", "Si", "Si", "Si", "Si", "Si", "Si", "Si", "Si", "Si", "Si", "Si", "Si", "Si", "Si", "Si", "Si", "Si", "Si", "Si", "Si", "Si", "Si", "Si", "Si", "Si", "Si", "Si", "Si", "Si", "Si", "Si", "Si", "Si", "Si", "Si", "Si", "Si", "Si", "Si", "Si", "Si", "Si", "Si", "Si", "Si", "Si", "Si", "Si", "Si", "Si", "Si", "Si", "Si", "Si", "Si", "Si", "Si", "Si", "Si", "Si", "Si", "Si", "Si", "Si", "Si", "Si", "Au", "Au", "Au", "Au", "Cu", "Cu", "Cu", "Cu", "Au", "Au", "Au", "Au", "Au", "Au", "Au", "Au", "Cu", "Au", "Cu", "Au", "Cu", "Au", "Cu", "Au", "Au", "Au", "Au", "Au", "Au", "Au", "Au", "Au", "Cu", "Au", "Cu", "Au", "Cu", "Au", "Cu", "Au"], "cartesian_positions_angstrom": [[0.005, 1.887, -16.723], [3.851, 5.734, -16.723], [0.005, 5.826, -16.724], [3.851, 1.98, -16.724], [5.713, 7.703, -16.58], [1.99, 7.703, -16.58], [1.866, 3.857, -16.58], [5.837, 3.857, -16.58], [7.697, 7.702, -14.678], [3.851, 3.856, -14.678], [5.774, 1.932, -14.413], [1.927, 5.779, -14.413], [5.774, 5.778, -14.412], [1.928, 1.932, -14.412], [5.74, 3.855, -12.94], [1.893, 7.701, -12.94], [1.959, 3.855, -12.941], [5.805, 7.701, -12.941], [3.849, 7.7, -11.615], [0.003, 3.853, -11.615], [3.849, 3.853, -11.538], [0.002, 7.7, -11.538], [3.848, 1.913, -10.214], [3.848, 5.792, -10.214], [7.695, 1.946, -10.214], [7.695, 5.76, -10.214], [1.925, 1.928, -8.853], [5.771, 1.928, -8.853], [5.771, 5.774, -8.853], [1.925, 5.774, -8.853], [1.92, 7.697, -7.489], [5.766, 3.85, -7.49], [1.93, 3.85, -7.49], [5.777, 7.697, -7.489], [3.848, 3.847, -6.122], [3.848, 0.001, -6.129], [0.001, 3.847, -6.129], [0.001, 0.001, -6.122], [3.846, 5.77, -4.76], [3.846, 1.923, -4.76], [0.0, 5.77, -4.76], [0.0, 1.923, -4.76], [5.77, 1.923, -3.4], [5.77, 5.77, -3.4], [1.923, 1.923, -3.4], [1.923, 5.77, -3.4], [5.77, 3.846, -2.04], [5.77, 7.693, -2.04], [1.923, 3.846, -2.04], [1.923, 7.693, -2.04], [0.0, 0.0, -0.68], [0.0, 3.846, -0.68], [3.846, 0.0, -0.68], [3.846, 3.846, -0.68], [0.0, 1.923, 0.68], [0.0, 5.77, 0.68], [3.846, 1.923, 0.68], [3.846, 5.77, 0.68], [1.923, 5.77, 2.04], [1.923, 1.923, 2.04], [5.77, 5.77, 2.04], [5.77, 1.923, 2.04], [1.923, 7.693, 3.4], [1.923, 3.846, 3.4], [5.77, 7.693, 3.4], [5.77, 3.846, 3.4], [3.846, 3.846, 4.76], [3.846, 0.0, 4.76], [0.0, 3.846, 4.76], [0.0, 0.0, 4.76], [3.846, 5.769, 6.118], [3.846, 1.923, 6.118], [7.693, 5.769, 6.118], [7.693, 1.923, 6.118], [1.923, 1.922, 7.474], [5.77, 5.768, 7.474], [5.77, 1.92, 7.474], [1.923, 5.766, 7.474], [5.77, -0.002, 8.831], [5.77, 3.844, 8.828], [1.923, 3.844, 8.831], [1.923, 7.69, 8.828], [3.85, 3.844, 10.203], [-0.003, 3.844, 10.202], [3.843, 7.69, 10.202], [0.004, 7.69, 10.203], [3.847, 1.92, 11.679], [7.694, 1.92, 11.679], [3.847, 5.767, 11.679], [0.001, 5.767, 11.679], [5.77, 3.844, 11.988], [1.924, 7.69, 11.988], [1.924, 3.843, 11.996], [5.77, 7.69, 11.996], [3.849, 3.843, 13.957], [7.694, 3.843, 13.957], [0.002, 7.69, 13.957], [3.848, 7.69, 13.957], [1.925, 5.768, 14.031], [1.925, 1.919, 14.031], [5.772, 1.922, 14.031], [5.772, 5.765, 14.031], [1.927, 3.844, 16.147], [3.85, 5.767, 16.147], [1.927, -0.003, 16.134], [3.85, 1.92, 16.147], [5.773, 3.844, 16.134], [0.004, 5.767, 16.147], [5.773, -0.003, 16.147], [0.003, 1.92, 16.147], [1.928, 5.771, 18.283], [3.84, 3.844, 18.303], [1.928, 1.916, 18.282], [3.864, -0.003, 18.303], [5.775, 5.763, 18.282], [0.017, 3.844, 18.303], [5.775, 1.924, 18.283], [-0.006, -0.003, 18.303], [1.93, 3.845, 20.493], [3.853, 5.768, 20.447], [1.93, -0.002, 20.372], [3.852, 1.921, 20.447], [5.776, 3.844, 20.372], [0.006, 5.767, 20.447], [5.777, -0.002, 20.493], [0.007, 1.921, 20.447]]}}, {"contact_face": "(110)", "contact_strains_percent": [1.7, -4.1], "area_angstrom2": 88.8, "formula": "Au60Cu19Si94", "electron_barrier_eV": 0.65, "hole_barrier_eV": 0.47, "interface_energy_J_per_m2": 0.53, "k_mesh": [6, 2, 1], "largest_force_eV_per_angstrom": 0.057, "relaxation_settled": true, "thickest_mixed_layer_angstrom": 1.6, "contact_atoms": 79, "contact_atoms_over_3.6_angstrom_from_the_semiconductors": 50, "structure_from_the_learned_potential": {"lattice_angstrom": [[3.846, 3.846, 0.0], [-11.539, 11.539, 0.0], [0.389, 1.067, 36.29]], "species": ["Cu", "Au", "Au", "Au", "Au", "Au", "Au", "Au", "Au", "Cu", "Au", "Au", "Au", "Au", "Au", "Cu", "Si", "Au", "Cu", "Au", "Au", "Au", "Au", "Au", "Au", "Si", "Si", "Si", "Si", "Si", "Si", "Si", "Si", "Si", "Si", "Si", "Si", "Si", "Si", "Si", "Si", "Si", "Si", "Si", "Si", "Si", "Si", "Si", "Si", "Si", "Si", "Si", "Si", "Si", "Si", "Si", "Si", "Si", "Si", "Si", "Si", "Si", "Si", "Si", "Si", "Si", "Si", "Si", "Si", "Si", "Si", "Si", "Si", "Si", "Si", "Si", "Si", "Si", "Si", "Si", "Si", "Si", "Si", "Si", "Si", "Si", "Si", "Si", "Si", "Si", "Si", "Si", "Si", "Si", "Si", "Si", "Si", "Si", "Si", "Si", "Si", "Si", "Si", "Si", "Si", "Si", "Si", "Si", "Si", "Si", "Si", "Si", "Si", "Si", "Si", "Si", "Au", "Si", "Si", "Au", "Au", "Cu", "Cu", "Au", "Au", "Au", "Au", "Au", "Au", "Au", "Au", "Au", "Cu", "Au", "Au", "Au", "Cu", "Cu", "Au", "Cu", "Cu", "Au", "Au", "Au", "Au", "Au", "Au", "Au", "Au", "Cu", "Cu", "Cu", "Cu", "Au", "Au", "Au", "Au", "Au", "Au", "Au", "Au", "Au", "Au", "Au", "Au", "Cu", "Cu", "Cu", "Cu", "Au", "Au", "Au", "Au"], "cartesian_positions_angstrom": [[-7.72, 7.94, -15.537], [-5.772, 9.968, -15.61], [-7.105, 14.245, -15.402], [-1.271, 8.684, -15.318], [1.609, 5.908, -15.267], [-0.326, 4.028, -15.152], [-3.246, 6.862, -15.051], [-8.916, 12.035, -14.502], [2.132, 3.431, -13.91], [-2.691, 4.38, -13.898], [-3.583, 9.648, -13.845], [0.133, 1.643, -13.657], [-5.855, 12.058, -13.82], [-5.705, 7.92, -13.781], [-0.859, 6.333, -13.611], [-7.645, 9.796, -13.713], [-7.626, 13.48, -13.001], [-4.808, 5.562, -12.673], [1.57, 5.694, -12.591], [-0.25, 3.831, -11.863], [-3.9, 11.597, -11.774], [-3.762, 7.928, -11.628], [-7.734, 11.393, -11.654], [0.012, -0.006, -11.5], [-3.325, 3.798, -11.349], [0.063, 5.588, -10.24], [-7.71, 9.525, -10.19], [-3.877, 5.931, -10.274], [-0.029, 2.023, -10.226], [-7.704, 13.362, -10.206], [-3.825, 9.801, -10.187], [-1.915, 5.781, -8.937], [-5.769, 9.617, -8.852], [1.902, 1.949, -8.875], [-5.783, 13.418, -8.848], [1.935, 5.746, -8.823], [-5.749, 5.83, -8.843], [-9.639, 11.536, -7.52], [-1.902, 7.703, -7.53], [-1.942, 3.867, -7.512], [-5.786, 11.524, -7.462], [-5.746, 7.718, -7.456], [1.949, 3.835, -7.458], [-7.69, 7.694, -6.12], [-7.721, 11.538, -6.128], [-3.849, 3.852, -6.131], [-3.813, 7.695, -6.127], [-11.525, 11.534, -6.11], [-0.007, 3.848, -6.137], [-7.693, 9.616, -4.76], [-7.693, 13.462, -4.76], [-3.846, 5.77, -4.76], [-3.846, 9.616, -4.76], [0.0, 1.923, -4.76], [0.0, 5.77, -4.76], [-5.77, 5.77, -3.4], [-5.77, 9.616, -3.4], [-1.923, 1.923, -3.4], [-1.923, 5.77, -3.4], [-9.616, 9.616, -3.4], [-9.616, 13.462, -3.4], [-5.77, 7.693, -2.04], [-5.77, 11.539, -2.04], [-1.923, 3.846, -2.04], [-1.923, 7.693, -2.04], [-9.616, 11.539, -2.04], [1.923, 3.846, -2.04], [-3.846, 3.846, -0.68], [-3.846, 7.693, -0.68], [-11.539, 11.539, -0.68], [0.0, 3.846, -0.68], [-7.693, 7.693, -0.68], [-7.693, 11.539, -0.68], [-3.846, 5.77, 0.68], [-3.846, 9.616, 0.68], [0.0, 1.923, 0.68], [0.0, 5.77, 0.68], [-7.693, 9.616, 0.68], [-7.693, 13.462, 0.68], [-1.923, 1.923, 2.04], [-1.923, 5.77, 2.04], [-9.616, 9.616, 2.04], [-9.616, 13.462, 2.04], [-5.77, 5.77, 2.04], [-5.77, 9.616, 2.04], [-1.923, 3.846, 3.4], [-1.923, 7.693, 3.4], [-9.616, 11.539, 3.4], [1.923, 3.846, 3.4], [-5.77, 7.693, 3.4], [-5.77, 11.539, 3.4], [-11.539, 11.539, 4.76], [0.0, 3.846, 4.76], [-7.693, 7.693, 4.76], [-7.693, 11.539, 4.76], [-3.846, 3.846, 4.76], [-3.846, 7.693, 4.76], [-0.021, 1.92, 6.122], [-0.001, 5.759, 6.122], [-7.648, 9.612, 6.093], [-7.694, 13.468, 6.118], [-3.878, 5.77, 6.139], [-3.832, 9.621, 6.155], [-9.568, 9.629, 7.409], [-9.639, 13.437, 7.478], [-1.933, 5.742, 7.465], [-5.767, 9.627, 7.513], [1.91, 5.748, 7.509], [-5.772, 5.778, 7.572], [-5.837, 11.605, 8.803], [1.862, 3.806, 8.851], [-1.877, 7.612, 8.88], [-1.996, 3.842, 8.867], [-9.559, 11.501, 8.838], [-5.782, 7.742, 8.944], [-7.664, 14.805, 10.059], [-0.036, 3.494, 10.248], [-7.814, 7.979, 10.202], [-3.802, 7.705, 10.274], [-7.679, 12.224, 10.261], [-0.012, 7.506, 10.413], [-2.048, 5.618, 10.737], [2.321, 4.707, 11.142], [-9.101, 9.957, 11.201], [-3.404, 9.841, 11.407], [-10.437, 12.594, 11.617], [-4.374, 6.148, 12.072], [-5.838, 10.907, 12.187], [-1.793, 3.255, 12.35], [0.103, 5.284, 12.444], [-2.048, 7.729, 12.446], [-8.18, 14.066, 12.426], [-7.376, 8.605, 12.492], [-8.136, 11.343, 13.584], [-5.055, 8.421, 13.669], [0.71, 2.776, 13.731], [2.583, 4.739, 13.761], [-6.046, 13.172, 13.785], [-2.19, 5.484, 14.034], [-0.135, 7.406, 14.098], [-3.095, 10.339, 13.948], [0.266, 5.011, 15.4], [-1.635, 3.08, 15.347], [-2.705, 7.958, 15.269], [-4.617, 6.024, 15.206], [-5.581, 10.815, 15.076], [-7.523, 8.933, 15.113], [-8.531, 13.695, 15.216], [-10.466, 11.793, 15.03], [-2.174, 5.538, 16.793], [-5.111, 8.437, 16.614], [-8.013, 11.331, 16.516], [0.747, 2.645, 16.792], [-0.253, 7.456, 16.792], [-3.18, 10.366, 16.67], [-6.083, 13.273, 16.555], [2.687, 4.554, 16.752], [-1.659, 3.134, 18.204], [0.262, 5.044, 18.273], [-4.604, 6.053, 18.108], [-2.66, 7.962, 18.178], [-7.546, 8.9, 18.083], [-5.68, 10.84, 17.907], [-10.262, 11.813, 18.072], [-8.376, 13.75, 18.233], [-0.329, 7.454, 19.645], [-3.105, 10.372, 19.496], [-5.997, 13.236, 19.402], [2.615, 4.598, 19.572], [-2.251, 5.57, 19.607], [-5.083, 8.47, 19.482], [-7.962, 11.327, 19.65], [0.803, 2.6, 19.718]]}, "structure_relaxed_in_r2scan": {"lattice_angstrom": [[3.846, 3.846, 0.0], [-11.539, 11.539, 0.0], [0.347, 1.038, 36.21]], "species": ["Cu", "Au", "Au", "Au", "Au", "Au", "Au", "Au", "Au", "Cu", "Au", "Au", "Au", "Au", "Au", "Cu", "Si", "Au", "Cu", "Au", "Au", "Au", "Au", "Au", "Au", "Si", "Si", "Si", "Si", "Si", "Si", "Si", "Si", "Si", "Si", "Si", "Si", "Si", "Si", "Si", "Si", "Si", "Si", "Si", "Si", "Si", "Si", "Si", "Si", "Si", "Si", "Si", "Si", "Si", "Si", "Si", "Si", "Si", "Si", "Si", "Si", "Si", "Si", "Si", "Si", "Si", "Si", "Si", "Si", "Si", "Si", "Si", "Si", "Si", "Si", "Si", "Si", "Si", "Si", "Si", "Si", "Si", "Si", "Si", "Si", "Si", "Si", "Si", "Si", "Si", "Si", "Si", "Si", "Si", "Si", "Si", "Si", "Si", "Si", "Si", "Si", "Si", "Si", "Si", "Si", "Si", "Si", "Si", "Si", "Si", "Si", "Si", "Si", "Si", "Si", "Si", "Au", "Si", "Si", "Au", "Au", "Cu", "Cu", "Au", "Au", "Au", "Au", "Au", "Au", "Au", "Au", "Au", "Cu", "Au", "Au", "Au", "Cu", "Cu", "Au", "Cu", "Cu", "Au", "Au", "Au", "Au", "Au", "Au", "Au", "Au", "Cu", "Cu", "Cu", "Cu", "Au", "Au", "Au", "Au", "Au", "Au", "Au", "Au", "Au", "Au", "Au", "Au", "Cu", "Cu", "Cu", "Cu", "Au", "Au", "Au", "Au"], "cartesian_positions_angstrom": [[-7.691, 7.962, -15.498], [-5.726, 10.004, -15.596], [-7.134, 14.189, -15.435], [-1.259, 8.631, -15.315], [1.59, 5.934, -15.222], [-0.333, 4.039, -15.112], [-3.288, 6.867, -14.958], [-9.014, 12.004, -14.413], [2.136, 3.432, -13.931], [-2.712, 4.397, -13.884], [-3.558, 9.673, -13.853], [0.093, 1.681, -13.604], [-5.85, 12.083, -13.805], [-5.718, 7.987, -13.741], [-0.885, 6.314, -13.582], [-7.642, 9.818, -13.716], [-7.648, 13.48, -13.01], [-4.865, 5.606, -12.674], [1.53, 5.661, -12.561], [-0.294, 3.812, -11.812], [-3.887, 11.59, -11.751], [-3.621, 7.915, -11.65], [-7.768, 11.388, -11.641], [-0.031, 0.002, -11.477], [-3.46, 3.766, -11.367], [0.07, 5.568, -10.198], [-7.708, 9.521, -10.175], [-3.857, 5.926, -10.263], [-0.034, 2.013, -10.182], [-7.699, 13.366, -10.193], [-3.817, 9.773, -10.189], [-1.91, 5.784, -8.923], [-5.762, 9.605, -8.859], [1.908, 1.948, -8.867], [-5.778, 13.415, -8.845], [1.935, 5.732, -8.795], [-5.736, 5.827, -8.855], [-9.633, 11.533, -7.52], [-1.898, 7.707, -7.529], [-1.946, 3.866, -7.507], [-5.782, 11.516, -7.47], [-5.744, 7.711, -7.462], [1.955, 3.824, -7.44], [-7.689, 7.693, -6.123], [-7.713, 11.536, -6.131], [-3.85, 3.853, -6.127], [-3.814, 7.695, -6.129], [-11.517, 11.534, -6.105], [-0.011, 3.846, -6.136], [-7.693, 9.616, -4.76], [-7.693, 13.462, -4.76], [-3.846, 5.77, -4.76], [-3.846, 9.616, -4.76], [0.0, 1.923, -4.76], [0.0, 5.77, -4.76], [-5.77, 5.77, -3.4], [-5.77, 9.616, -3.4], [-1.923, 1.923, -3.4], [-1.923, 5.77, -3.4], [-9.616, 9.616, -3.4], [-9.616, 13.462, -3.4], [-5.77, 7.693, -2.04], [-5.77, 11.539, -2.04], [-1.923, 3.846, -2.04], [-1.923, 7.693, -2.04], [-9.616, 11.539, -2.04], [1.923, 3.846, -2.04], [-3.846, 3.846, -0.68], [-3.846, 7.693, -0.68], [-11.539, 11.539, -0.68], [0.0, 3.846, -0.68], [-7.693, 7.693, -0.68], [-7.693, 11.539, -0.68], [-3.846, 5.77, 0.68], [-3.846, 9.616, 0.68], [0.0, 1.923, 0.68], [0.0, 5.77, 0.68], [-7.693, 9.616, 0.68], [-7.693, 13.462, 0.68], [-1.923, 1.923, 2.04], [-1.923, 5.77, 2.04], [-9.616, 9.616, 2.04], [-9.616, 13.462, 2.04], [-5.77, 5.77, 2.04], [-5.77, 9.616, 2.04], [-1.923, 3.846, 3.4], [-1.923, 7.693, 3.4], [-9.616, 11.539, 3.4], [1.923, 3.846, 3.4], [-5.77, 7.693, 3.4], [-5.77, 11.539, 3.4], [-11.539, 11.539, 4.76], [0.0, 3.846, 4.76], [-7.693, 7.693, 4.76], [-7.693, 11.539, 4.76], [-3.846, 3.846, 4.76], [-3.846, 7.693, 4.76], [-0.018, 1.923, 6.121], [-0.001, 5.76, 6.114], [-7.651, 9.611, 6.092], [-7.704, 13.467, 6.116], [-3.878, 5.777, 6.137], [-3.827, 9.62, 6.158], [-9.578, 9.624, 7.4], [-9.64, 13.445, 7.488], [-1.931, 5.75, 7.457], [-5.769, 9.625, 7.51], [1.91, 5.754, 7.503], [-5.767, 5.784, 7.582], [-5.833, 11.605, 8.791], [1.862, 3.82, 8.849], [-1.884, 7.623, 8.873], [-2.004, 3.845, 8.844], [-9.594, 11.489, 8.818], [-5.792, 7.754, 8.954], [-7.665, 14.785, 10.083], [-0.055, 3.56, 10.231], [-7.839, 7.963, 10.218], [-3.794, 7.706, 10.27], [-7.714, 12.186, 10.238], [-0.007, 7.5, 10.398], [-2.035, 5.592, 10.781], [2.289, 4.658, 11.181], [-9.114, 9.956, 11.249], [-3.436, 9.823, 11.428], [-10.487, 12.592, 11.635], [-4.366, 6.186, 12.086], [-5.829, 10.97, 12.209], [-1.77, 3.24, 12.354], [0.098, 5.298, 12.473], [-2.008, 7.734, 12.446], [-8.183, 14.008, 12.436], [-7.332, 8.625, 12.503], [-8.128, 11.335, 13.617], [-5.03, 8.441, 13.697], [0.736, 2.796, 13.734], [2.593, 4.744, 13.75], [-6.054, 13.187, 13.823], [-2.178, 5.473, 14.043], [-0.117, 7.401, 14.116], [-3.078, 10.364, 13.952], [0.274, 5.017, 15.422], [-1.61, 3.07, 15.352], [-2.694, 7.945, 15.277], [-4.615, 6.019, 15.183], [-5.571, 10.834, 15.068], [-7.503, 8.941, 15.132], [-8.545, 13.677, 15.253], [-10.495, 11.785, 15.001], [-2.163, 5.549, 16.774], [-5.108, 8.427, 16.583], [-8.004, 11.328, 16.502], [0.748, 2.655, 16.783], [-0.24, 7.468, 16.784], [-3.183, 10.349, 16.654], [-6.076, 13.28, 16.545], [2.693, 4.549, 16.746], [-1.647, 3.142, 18.191], [0.261, 5.053, 18.265], [-4.591, 6.086, 18.051], [-2.638, 7.983, 18.186], [-7.543, 8.867, 18.067], [-5.696, 10.815, 17.871], [-10.22, 11.854, 18.01], [-8.341, 13.791, 18.277], [-0.327, 7.428, 19.574], [-3.093, 10.358, 19.47], [-5.968, 13.225, 19.304], [2.59, 4.624, 19.519], [-2.274, 5.576, 19.562], [-5.083, 8.463, 19.454], [-7.968, 11.332, 19.647], [0.792, 2.587, 19.691]]}}, {"contact_face": "(100)", "contact_strains_percent": [-4.1, -4.1], "area_angstrom2": 74.0, "formula": "Au52Cu15Si94", "electron_barrier_eV": 0.65, "hole_barrier_eV": 0.47, "interface_energy_J_per_m2": 0.46, "k_mesh": [4, 4, 1], "largest_force_eV_per_angstrom": 0.046, "relaxation_settled": true, "thickest_mixed_layer_angstrom": 2.5, "contact_atoms": 67, "contact_atoms_over_3.6_angstrom_from_the_semiconductors": 45, "structure_from_the_learned_potential": {"lattice_angstrom": [[3.846, 7.693, 0.0], [-7.693, 3.846, 0.0], [3.057, -2.585, 40.793]], "species": ["Cu", "Cu", "Cu", "Cu", "Cu", "Au", "Au", "Au", "Au", "Au", "Si", "Au", "Au", "Au", "Au", "Au", "Au", "Au", "Au", "Au", "Si", "Si", "Au", "Si", "Si", "Si", "Si", "Si", "Si", "Si", "Si", "Si", "Si", "Si", "Si", "Si", "Si", "Si", "Si", "Si", "Si", "Si", "Si", "Si", "Si", "Si", "Si", "Si", "Si", "Si", "Si", "Si", "Si", "Si", "Si", "Si", "Si", "Si", "Si", "Si", "Si", "Si", "Si", "Si", "Si", "Si", "Si", "Si", "Si", "Si", "Si", "Si", "Si", "Si", "Si", "Si", "Si", "Si", "Si", "Si", "Si", "Si", "Si", "Si", "Si", "Si", "Si", "Si", "Si", "Si", "Si", "Si", "Si", "Si", "Si", "Si", "Si", "Si", "Si", "Si", "Si", "Si", "Si", "Si", "Si", "Si", "Si", "Si", "Si", "Si", "Si", "Si", "Si", "Si", "Au", "Au", "Au", "Au", "Au", "Au", "Au", "Au", "Au", "Au", "Au", "Au", "Cu", "Cu", "Cu", "Cu", "Cu", "Au", "Au", "Au", "Au", "Au", "Au", "Au", "Au", "Au", "Au", "Cu", "Cu", "Cu", "Cu", "Cu", "Au", "Au", "Au", "Au", "Au", "Au", "Au", "Au", "Au", "Au", "Au", "Au", "Au", "Au", "Au"], "cartesian_positions_angstrom": [[0.655, 7.056, -17.069], [-1.492, 10.21, -17.001], [-2.346, 4.716, -17.1], [-4.696, 8.007, -16.941], [-0.04, 1.79, -17.004], [-4.998, 5.26, -16.95], [-2.672, 2.045, -16.974], [-2.052, 7.379, -16.837], [3.253, 6.883, -16.866], [0.345, 4.457, -16.753], [-6.564, 4.084, -15.393], [-2.997, 9.355, -14.94], [-3.746, 3.737, -14.942], [-0.194, 8.302, -14.958], [-1.395, 5.508, -14.729], [0.99, 2.608, -14.694], [-3.976, 6.756, -14.647], [1.601, 5.907, -14.556], [-1.602, 1.797, -14.365], [-5.78, 3.778, -13.063], [-1.874, 3.829, -13.023], [1.952, 4.092, -12.984], [-1.936, 7.687, -12.944], [1.896, 7.612, -12.879], [-3.835, 3.847, -11.655], [-3.821, 11.509, -11.593], [0.028, 3.862, -11.61], [-3.863, 7.73, -11.561], [-0.02, 7.707, -11.528], [0.01, 1.918, -10.253], [-3.856, 5.763, -10.258], [-3.824, 1.96, -10.222], [-3.839, 9.633, -10.181], [-0.007, 5.768, -10.203], [-5.769, 5.761, -8.87], [-1.902, 1.938, -8.858], [-1.941, 5.776, -8.86], [-1.9, 9.628, -8.846], [1.919, 5.769, -8.835], [-1.918, 7.698, -7.491], [-5.768, 7.682, -7.49], [1.925, 7.704, -7.488], [-1.922, 3.857, -7.489], [-5.768, 3.852, -7.484], [0.003, 7.694, -6.124], [-3.844, 3.847, -6.123], [-3.844, 7.692, -6.127], [-7.693, 3.848, -6.123], [0.002, 3.847, -6.125], [0.0, 9.616, -4.76], [-3.846, 5.77, -4.76], [-3.846, 9.616, -4.76], [0.0, 1.923, -4.76], [0.0, 5.77, -4.76], [1.923, 5.77, -3.4], [-1.923, 1.923, -3.4], [-1.923, 5.77, -3.4], [-1.923, 9.616, -3.4], [-5.77, 5.77, -3.4], [1.923, 7.693, -2.04], [-1.923, 3.846, -2.04], [-1.923, 7.693, -2.04], [-5.77, 3.846, -2.04], [-5.77, 7.693, -2.04], [-3.846, 7.693, -0.68], [-7.693, 3.846, -0.68], [0.0, 3.846, -0.68], [0.0, 7.693, -0.68], [-3.846, 3.846, -0.68], [-3.846, 9.616, 0.68], [0.0, 1.923, 0.68], [0.0, 5.77, 0.68], [0.0, 9.616, 0.68], [-3.846, 5.77, 0.68], [-1.923, 5.77, 2.04], [-1.923, 9.616, 2.04], [-5.77, 5.77, 2.04], [1.923, 5.77, 2.04], [-1.923, 1.923, 2.04], [-1.923, 7.693, 3.4], [-5.77, 3.846, 3.4], [-5.77, 7.693, 3.4], [1.923, 7.693, 3.4], [-1.923, 3.846, 3.4], [0.0, 3.846, 4.76], [0.0, 7.693, 4.76], [-3.846, 3.846, 4.76], [-3.846, 7.693, 4.76], [-3.846, 11.539, 4.76], [-0.006, 5.771, 6.121], [-0.001, 9.612, 6.121], [-3.848, 5.774, 6.126], [-3.848, 9.615, 6.128], [-0.001, 1.919, 6.125], [1.914, 5.774, 7.486], [-1.919, 9.599, 7.488], [-1.927, 1.91, 7.486], [-1.924, 5.775, 7.492], [-5.772, 5.768, 7.491], [-1.928, 3.84, 8.832], [-5.76, 3.831, 8.838], [1.91, 3.853, 8.847], [1.904, 7.687, 8.867], [-1.912, 7.688, 8.879], [-3.842, 11.509, 10.191], [-0.021, 3.872, 10.206], [-3.836, 3.823, 10.208], [-3.86, 7.692, 10.212], [0.003, 7.691, 10.287], [0.049, 1.914, 11.503], [-3.905, 5.758, 11.549], [-3.857, 9.605, 11.567], [-3.859, 1.944, 11.657], [-0.02, 5.755, 11.649], [-1.804, 1.464, 12.964], [-5.81, 5.649, 13.02], [-2.01, 6.144, 13.026], [-1.979, 9.639, 13.068], [1.946, 5.645, 13.045], [-3.456, 3.7, 13.571], [-0.247, 3.843, 13.66], [-7.318, 3.769, 14.739], [-3.931, 8.696, 15.011], [-1.252, 7.876, 15.162], [-4.137, 5.881, 15.183], [1.451, 7.571, 15.136], [-1.924, 2.609, 15.445], [-1.535, 5.21, 15.477], [0.801, 2.35, 15.462], [-4.872, 2.894, 15.492], [1.137, 4.932, 15.535], [-5.829, 4.548, 17.332], [-0.426, 3.756, 17.442], [-2.72, 6.819, 17.488], [2.658, 6.084, 17.437], [0.334, 9.144, 17.364], [-0.811, 1.072, 17.359], [-3.144, 4.125, 17.384], [-5.398, 7.242, 17.433], [-0.037, 6.447, 17.445], [-2.364, 9.525, 17.469], [0.717, 2.234, 19.532], [-1.595, 5.294, 19.581], [-3.896, 8.375, 19.564], [1.504, 7.61, 19.541], [-4.666, 2.98, 19.522], [-3.502, 11.101, 19.536], [-1.99, 2.612, 19.55], [-4.294, 5.659, 19.576], [1.098, 4.918, 19.59], [-1.171, 7.954, 19.591], [-5.808, 4.523, 21.712], [-0.446, 3.778, 21.691], [-2.752, 6.836, 21.745], [2.618, 6.058, 21.704], [0.333, 9.151, 21.682], [-0.821, 1.062, 21.652], [-3.133, 4.163, 21.735], [-5.451, 7.207, 21.717], [-0.051, 6.465, 21.806], [-2.368, 9.529, 21.63]]}, "structure_relaxed_in_r2scan": {"lattice_angstrom": [[3.846, 7.693, 0.0], [-7.693, 3.846, 0.0], [3.013, -2.57, 40.802]], "species": ["Cu", "Cu", "Cu", "Cu", "Cu", "Au", "Au", "Au", "Au", "Au", "Si", "Au", "Au", "Au", "Au", "Au", "Au", "Au", "Au", "Au", "Si", "Si", "Au", "Si", "Si", "Si", "Si", "Si", "Si", "Si", "Si", "Si", "Si", "Si", "Si", "Si", "Si", "Si", "Si", "Si", "Si", "Si", "Si", "Si", "Si", "Si", "Si", "Si", "Si", "Si", "Si", "Si", "Si", "Si", "Si", "Si", "Si", "Si", "Si", "Si", "Si", "Si", "Si", "Si", "Si", "Si", "Si", "Si", "Si", "Si", "Si", "Si", "Si", "Si", "Si", "Si", "Si", "Si", "Si", "Si", "Si", "Si", "Si", "Si", "Si", "Si", "Si", "Si", "Si", "Si", "Si", "Si", "Si", "Si", "Si", "Si", "Si", "Si", "Si", "Si", "Si", "Si", "Si", "Si", "Si", "Si", "Si", "Si", "Si", "Si", "Si", "Si", "Si", "Si", "Au", "Au", "Au", "Au", "Au", "Au", "Au", "Au", "Au", "Au", "Au", "Au", "Cu", "Cu", "Cu", "Cu", "Cu", "Au", "Au", "Au", "Au", "Au", "Au", "Au", "Au", "Au", "Au", "Cu", "Cu", "Cu", "Cu", "Cu", "Au", "Au", "Au", "Au", "Au", "Au", "Au", "Au", "Au", "Au", "Au", "Au", "Au", "Au", "Au"], "cartesian_positions_angstrom": [[0.67, 7.056, -17.069], [-1.485, 10.193, -16.985], [-2.304, 4.695, -17.1], [-4.659, 7.971, -16.936], [-0.027, 1.774, -17.002], [-4.985, 5.228, -16.951], [-2.666, 2.042, -16.967], [-2.014, 7.368, -16.805], [3.254, 6.845, -16.876], [0.389, 4.451, -16.745], [-6.611, 4.074, -15.395], [-2.964, 9.349, -14.907], [-3.749, 3.738, -14.953], [-0.133, 8.268, -14.924], [-1.378, 5.466, -14.711], [1.059, 2.574, -14.682], [-3.926, 6.747, -14.642], [1.575, 5.887, -14.536], [-1.584, 1.832, -14.315], [-5.779, 3.765, -13.075], [-1.9, 3.824, -12.981], [1.905, 4.077, -12.962], [-1.927, 7.662, -12.919], [1.87, 7.603, -12.888], [-3.858, 3.852, -11.623], [-3.826, 11.526, -11.608], [0.005, 3.88, -11.563], [-3.895, 7.737, -11.564], [-0.01, 7.708, -11.498], [-0.003, 1.918, -10.252], [-3.859, 5.772, -10.256], [-3.833, 1.965, -10.208], [-3.84, 9.646, -10.198], [-0.018, 5.776, -10.175], [-5.775, 5.769, -8.872], [-1.91, 1.933, -8.852], [-1.954, 5.784, -8.848], [-1.91, 9.632, -8.844], [1.922, 5.776, -8.837], [-1.927, 7.704, -7.485], [-5.77, 7.687, -7.493], [1.924, 7.704, -7.484], [-1.926, 3.856, -7.488], [-5.772, 3.859, -7.486], [-0.001, 7.694, -6.123], [-3.847, 3.847, -6.123], [-3.849, 7.694, -6.124], [-7.692, 3.848, -6.121], [-0.0, 3.849, -6.126], [0.0, 9.616, -4.76], [-3.846, 5.77, -4.76], [-3.846, 9.616, -4.76], [0.0, 1.923, -4.76], [0.0, 5.77, -4.76], [1.923, 5.77, -3.4], [-1.923, 1.923, -3.4], [-1.923, 5.77, -3.4], [-1.923, 9.616, -3.4], [-5.77, 5.77, -3.4], [1.923, 7.693, -2.04], [-1.923, 3.846, -2.04], [-1.923, 7.693, -2.04], [-5.77, 3.846, -2.04], [-5.77, 7.693, -2.04], [-3.846, 7.693, -0.68], [-7.693, 3.846, -0.68], [0.0, 3.846, -0.68], [0.0, 7.693, -0.68], [-3.846, 3.846, -0.68], [-3.846, 9.616, 0.68], [0.0, 1.923, 0.68], [0.0, 5.77, 0.68], [0.0, 9.616, 0.68], [-3.846, 5.77, 0.68], [-1.923, 5.77, 2.04], [-1.923, 9.616, 2.04], [-5.77, 5.77, 2.04], [1.923, 5.77, 2.04], [-1.923, 1.923, 2.04], [-1.923, 7.693, 3.4], [-5.77, 3.846, 3.4], [-5.77, 7.693, 3.4], [1.923, 7.693, 3.4], [-1.923, 3.846, 3.4], [0.0, 3.846, 4.76], [0.0, 7.693, 4.76], [-3.846, 3.846, 4.76], [-3.846, 7.693, 4.76], [-3.846, 11.539, 4.76], [-0.001, 5.77, 6.12], [0.004, 9.612, 6.119], [-3.846, 5.772, 6.127], [-3.844, 9.616, 6.126], [0.003, 1.92, 6.124], [1.919, 5.778, 7.484], [-1.913, 9.6, 7.485], [-1.921, 1.912, 7.484], [-1.92, 5.775, 7.488], [-5.769, 5.766, 7.494], [-1.921, 3.84, 8.832], [-5.755, 3.827, 8.841], [1.918, 3.857, 8.843], [1.917, 7.692, 8.862], [-1.909, 7.688, 8.869], [-3.832, 11.505, 10.195], [-0.015, 3.872, 10.201], [-3.825, 3.827, 10.21], [-3.851, 7.703, 10.204], [0.01, 7.698, 10.262], [0.061, 1.913, 11.49], [-3.892, 5.768, 11.531], [-3.847, 9.604, 11.57], [-3.846, 1.935, 11.627], [-0.011, 5.767, 11.612], [-1.812, 1.533, 12.956], [-5.789, 5.684, 13.007], [-1.986, 6.13, 13.0], [-1.952, 9.592, 13.046], [1.935, 5.677, 13.024], [-3.497, 3.753, 13.598], [-0.224, 3.84, 13.644], [-7.3, 3.801, 14.683], [-3.932, 8.774, 14.991], [-1.269, 7.862, 15.187], [-4.094, 5.97, 15.152], [1.472, 7.587, 15.139], [-1.942, 2.614, 15.432], [-1.507, 5.208, 15.461], [0.821, 2.361, 15.443], [-4.898, 2.844, 15.476], [1.13, 4.956, 15.526], [-5.837, 4.534, 17.296], [-0.433, 3.75, 17.417], [-2.717, 6.81, 17.495], [2.653, 6.073, 17.452], [0.332, 9.143, 17.38], [-0.821, 1.071, 17.334], [-3.155, 4.127, 17.335], [-5.401, 7.233, 17.41], [-0.035, 6.441, 17.451], [-2.368, 9.516, 17.485], [0.718, 2.238, 19.518], [-1.612, 5.286, 19.618], [-3.909, 8.359, 19.558], [1.506, 7.605, 19.535], [-4.68, 2.982, 19.521], [-3.515, 11.118, 19.522], [-1.991, 2.636, 19.547], [-4.312, 5.646, 19.566], [1.072, 4.903, 19.598], [-1.163, 7.94, 19.592], [-5.82, 4.516, 21.726], [-0.458, 3.768, 21.725], [-2.771, 6.838, 21.74], [2.598, 6.064, 21.713], [0.316, 9.147, 21.682], [-0.835, 1.064, 21.648], [-3.152, 4.164, 21.756], [-5.462, 7.208, 21.738], [-0.069, 6.465, 21.845], [-2.396, 9.528, 21.615]]}}], "notes_on_the_results": {"notes": ["in 2 of its 4 cells the two crystals have mixed, so the interface isn't abrupt: the barrier there is that of the mixed layer found, and not of the contact's own crystal and face, and the interface energy includes the heat of that reaction, as far as this thin cell and short search let it go"]}, "run_times": ["structure search with the learned potential PET-MAD, 4 runs (126 to 176 atoms): 482 to 698 s each on 16 vCPUs (AMD EPYC, Intel Xeon).", "r²SCAN relaxation in our DFT code, 4 runs (126 to 176 atoms): 143 to 1,047 s each on 16 vCPUs (AMD EPYC, Intel Xeon).", "r²SCAN single point in our DFT code (176 atoms): 659 s on 16 vCPUs (AMD EPYC).", "r²SCAN single point in our DFT code, 3 runs (126 to 173 atoms): 199 to 309 s each on 16 vCPUs (AMD EPYC, Intel Xeon)."]}